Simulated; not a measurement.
{"formula": "AgSn2Bi", "space_group": "R-3m", "property": "relaxed structure and formation energy", "method": {"name": "r²SCAN+rVV10", "program": "dft"}, "notes": ["A learned potential took the relaxation's first steps, and DFT finished it. No distortion of lower symmetry was looked for, except any that an order of spins or orbitals brings, so the crystal may be unstable against one.", "The values with spin–orbit coupling rest on a further run, with no atom moved. All the others leave it out.", "The hull is built from a list of measured and predicted phases of these elements, in the same method. Most of those were relaxed by a learned potential and then loosely by DFT, which in a few left the potential's cell as it was.", "In our tests the cohesive energies of 22 transition metals missed by 0.4 eV per atom on average, and a compound carries its elements' errors in proportion.", "Without spin–orbit coupling, which lowers free atoms of Tl, Pb, Bi and Po, the cohesive energy is too high.", "The states at the Fermi level are averaged over about 0.1 eV.", "The formation energy is relative to fcc Ag, grey Sn and rhombohedral Bi.", "Our list of phases has no other structure of this formula, so none was compared."], "structure": {"cell": {"a": 3.31, "c": 32.812}, "sites": [["Ag", "3a", 0, 0, 0], ["Sn", "6c", 0, 0, 0.4034], ["Bi", "3b", 0, 0, 0.5]], "relaxed_in": "r²SCAN+rVV10", "before_relaxation": {"source": "a calculated one from the Alexandria database", "space_group": "R-3m", "cell": {"a": 3.336, "c": 33.467}, "sites": [["Ag", "3a", 0, 0, 0], ["Sn", "6c", 0, 0, 0.4045], ["Bi", "3b", 0, 0, 0.5]]}}, "values": {"formation_energy_eV_per_atom": 0.157, "energy_above_hull_meV_per_atom": 157, "cohesive_energy_eV_per_atom": 3.01, "band_gap_eV": 0.0, "states_at_fermi_level_per_eV_per_atom": 0.47, "unenhanced_sommerfeld_coefficient_mJ_per_K2_per_mol_of_atoms": 1.1, "density_g_per_cm3": 8.87, "volume_Å3_per_atom": 25.95, "magnetic_order": "none", "formation_energy_with_spin_orbit_eV_per_atom": 0.163, "band_gap_with_spin_orbit_eV": 0.0, "states_at_fermi_level_with_spin_orbit_per_eV_per_atom": 0.46, "dimensions_of_bonding": 3, "is_polar": false, "nearest_neighbours_Å": {"Ag–Sn": 2.99, "Sn–Bi": 3.17}, "neighbours": {"Ag": "6 Sn at 2.99 Å and 6 Ag at 3.31 Å [cuboctahedron]", "Sn": "3 Ag at 2.99 Å, 1 Bi at 3.17 Å and 6 Sn at 3.31 Å", "Bi": "2 Sn at 3.17 Å and 6 Bi at 3.31 Å"}, "lowest_mixture_of_other_formulas": [{"formula": "Sn", "share_of_atoms": 0.5}, {"formula": "Ag", "share_of_atoms": 0.25}, {"formula": "Bi", "share_of_atoms": 0.25}], "energy_above_that_mixture_meV_per_atom": 157}, "notes_on_the_results": {"notes": ["No lower state came from starting with parallel or opposed spins."], "on_the_method": {"known_error": "On compounds with a large volume per atom in our tests, it missed measured formation enthalpies by 0.06 eV per atom and volumes by 1.7% on average. Its competing phases and elements may have used any of our builds. Put on one zero, their energies agreed within 0.13 meV per atom in nine of ten, but about one magnetic run in fifty ended in another state."}}, "run_times": {"relaxation_and_ground_state": ["The learned potential PET-MAD, first guess at the structure, which DFT may not use (4 atoms): 12 s on 4 vCPUs (AMD EPYC).", "r²SCAN+rVV10 single point, 6 runs: from 5 s (4 atoms, 432 k-points, light settings) to 20 s (8 atoms, 196 k-points, spin-polarised, light settings) on 4 vCPUs (Intel Xeon), summing to 62 s.", "r²SCAN+rVV10 single point, 2 runs (8 atoms, 196 k-points, spin-polarised, light settings): 13 s each on 16 vCPUs (Intel Xeon).", "r²SCAN+rVV10 relaxation (4 atoms, 432 k-points, 5 steps): 17 s on 4 vCPUs (Intel Xeon).", "r²SCAN+rVV10 relaxation (4 atoms, 2,000 k-points, 6 steps): 14 s on 16 vCPUs (Intel Xeon).", "r²SCAN+rVV10 single point with band energies (4 atoms, 432 k-points, bands at 208 k-points): 25 s on 4 vCPUs (Intel Xeon).", "r²SCAN+rVV10 single point with density of states (4 atoms, 1,568 k-points): 8 s on 16 vCPUs (Intel Xeon).", "r²SCAN+rVV10+SOC single point with density of states (4 atoms, 1,568 k-points): 25 s on 16 vCPUs (Intel Xeon).", "Together these used 27 vCPU-minutes."]}}